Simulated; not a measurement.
{"formula": "PbHgBr2", "space_group": "R-3m", "property": "orbital make-up of the electronic states", "method": {"name": "r²SCAN+rVV10, with Löwdin's projections of the states", "program": "our DFT code", "known_error": "In our tests on 61 crystals, our DFT code and VASP agreed within 0.05 eV on a centre and 1 point on a share nine times in ten, but another choice of orbitals often changes a share by 10 to 60% of itself, and typically moves a centre by 0.1 eV, or by 0.3 for an early metal's d and 0.7 for a metal's p."}, "notes": ["Our DFT code projects the states on free atoms' orbitals, made orthogonal by Löwdin's method, and our own script averages over energy, so counts and shares are approximate.", "A shell's centre is the mean energy of the middle 80% of its filled states, over all its element's atoms, and its marks are the means around their 10% and 90% points. Its count includes its share of the bonds, so a formally empty shell has one too.", "Energies are from the valence-band top, and states are counted down to −17 eV. A shell may have gaps between its marks, so its centre is a mean and needn't be a level. Weight in a distant band can pull a mark far out, and the centre too.", "The shares of the highest filled and the lowest empty state are means over any states that are degenerate with them. Those within 0.3 eV can differ, since a flatter band nearby can outweigh that state.", "These states are calculated without spin–orbit coupling, which would split Br 4p, Hg 5d and Pb 6p.", "The remaining notes are on the crystal's structure and ground state.", "Without spin–orbit coupling, the gap in r²SCAN+rVV10 of a compound of Pb, Bi or Po can be far wider than the real one, as it is in PbTe and Bi₂Te₃.", "With spin–orbit coupling a gap in r²SCAN+rVV10 is usually too narrow, so it needn't be nearer the real one than the gap without."], "caution": "Some of these results are doubtful; see the notes after them.", "values": {"filled_shells": {"Pb 6s": {"electrons_per_atom": 2.0, "centre_eV": -7.32, "lower_mark_eV": -8.5, "upper_mark_eV": -1.4}, "Pb 6p": {"electrons_per_atom": 1.4, "centre_eV": null, "lower_mark_eV": null, "upper_mark_eV": -2.5}, "Hg 5d": {"electrons_per_atom": 10.0, "centre_eV": -4.2, "lower_mark_eV": -4.3, "upper_mark_eV": -4.1}, "Br 4p": {"electrons_per_atom": 5.4, "centre_eV": -2.69, "lower_mark_eV": -4.2, "upper_mark_eV": -1.4}}, "shares_within_0.3_eV_of_the_valence_band_top_percent": {"Br 4p": 12, "Pb 6p": 2, "Pb 6s": 1, "the rest": 85}, "shares_within_0.3_eV_of_the_conduction_band_bottom_percent": {"Pb 6p": 82, "Br 4p": 4, "the rest": 14}, "shares_of_the_highest_filled_state_percent": {"Br 4p": 20, "Pb 6s": 4, "the rest": 76}, "shares_of_the_lowest_empty_state_percent": {"Pb 6p": 85, "Br 4p": 1, "the rest": 14}}, "structure": {"cell": {"a": 4.321, "c": 27.202}, "sites": [["Pb", "3a", 0, 0, 0], ["Hg", "3b", 0, 0, 0.5], ["Br", "6c", 0, 0, 0.27]], "relaxed_in": "r²SCAN+rVV10", "starting_structure": "a calculated one from the Alexandria database"}, "ground_state": {"method": "r²SCAN+rVV10", "program": "our DFT code", "energy_above_hull_meV_per_atom": 132, "magnetic_order": "none"}, "notes_on_the_results": {"notes": ["Part of Pb 6p lies far down, among the s bands, which pull its lower mark down to −14.8 eV, and can pull its centre too, which comes out at −4.61 eV, so neither is given as a value.", "The rest of the states lies in shells that aren't named, such as most elements' outer s, or in no orbital, as between the atoms. At the valence-band top it is so large that the named shells are a poor description. Most metals' empty p shells aren't projected on, so their neighbours' counts and shares take in part of that weight.", "The remaining notes are on the crystal's structure and ground state.", "The crystal's strongest bonds, judged by their lengths, formed layers before its relaxation, and now form a three-dimensional network."]}, "run_times": {"this_property": ["Our DFT code, r²SCAN+rVV10 single point with density of states (4 atoms, 7×7×7 k-mesh, 15×15×15 k-mesh for the density of states): 5 s on 16 vCPUs (AMD EPYC)."]}}